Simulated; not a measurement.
{"formula": "PaMo2O8", "space_group": "Cm", "property": "magnetic ground state among collinear orders", "method": {"name": "r²SCAN", "program": "dft", "known_error": "On insulators without a U in our tests, it told rightly whether a magnet has a net moment or is an antiferromagnet in 124 of 135, missed measured ordered moments by 0.4 μB on average, and gave an order to 9 of 22 that really have none. Its competing phases and elements may have used any of our builds. Put on one zero, their energies agreed within 0.13 meV per atom in nine of ten, but about one magnetic run in fifty ended in another state."}, "notes": ["The moments are spins alone, and a site's is that within a sphere whose radius is about 0.4 of its atom's shortest bond. That holds only a third to three quarters of a 4d or 5d ion's spin.", "A label such as Mo2 counts that element's sites, in the structure's order.", "The values with spin–orbit coupling rest on a further run, with no atom moved and the spins started along c. All the others leave it out.", "Few compounds of Pa have been made, so a missing competing phase is likelier than usual."], "caution": "Some of these results are doubtful; see the notes after them.", "values": {"magnetic_order": "ferromagnetic", "kind_of_order_is_decided_in_this_method": false, "net_moment_μB_per_formula_unit": 1.0, "magnetisation_T": 0.061, "site_moments_μB": {"Pa": 0.11, "Mo2": 0.34, "O3": -0.04}, "with_spin_orbit": {"sizes_of_spin_moments_μB": {"Mo": {"from": 0.02, "to": 0.34}}, "net_spin_moment_μB_per_formula_unit": 0.99}, "without_it_on_the_same_k_points": {"sizes_of_spin_moments_μB": {"Mo": {"from": 0.02, "to": 0.34}}, "net_spin_moment_μB_per_formula_unit": 1.0}, "list_of_orders": [{"order": "spins opposed in none of the Mo2–Mo2 pairs at 5.86 Å, all at 6.15 Å and none at 6.25 Å", "energy_meV_per_magnetic_atom": -0.1}, {"order": "parallel spins", "energy_meV_per_magnetic_atom": 0}, {"order": "spins opposed in half of the Mo2–Mo2 pairs at 5.86 Å, none at 6.15 Å and none at 6.25 Å", "energy_meV_per_magnetic_atom": 3.1}, {"order": "spins opposed in half of the Mo2–Mo2 pairs at 5.86 Å, none at 6.15 Å and all at 6.25 Å", "energy_meV_per_magnetic_atom": 4.0}, {"order": "spins opposed in all of the Mo2–Mo2 pairs at 5.86 Å, none at 6.15 Å and none at 6.25 Å", "energy_meV_per_magnetic_atom": 6.1}]}, "structure": {"cell": {"a": 9.925, "b": 6.251, "c": 6.153, "beta": 95.75}, "sites": [["Pa", "2a", 0, 0, 0], ["Mo", "2a", 0.3546, 0, 0.3232], ["Mo", "2a", 0.632, 0, 0.6948], ["O", "2a", 0.1757, 0, 0.2825], ["O", "2a", 0.4109, 0, 0.6027], ["O", "2a", 0.6511, 0, 0.424], ["O", "2a", 0.8195, 0, 0.8074], ["O", "4b", 0.0974, 0.2399, 0.8362], ["O", "4b", 0.4115, 0.2344, 0.1976]], "relaxed_in": "r²SCAN", "starting_structure": "a calculated one from the Alexandria database"}, "ground_state": {"method": "r²SCAN", "program": "dft", "energy_above_hull_meV_per_atom": 92}, "notes_on_the_results": {"notes": ["By their coarse meshes of k-points, the list's energies can be several meV off.", "The magnetic order is undecided, since the lowest states are too close to rank with confidence. One of them has opposed spins and no net moment, and the values are for another.", "No state is clearly lower than this one, of those found from 12 collinear starts. The list's distances and energies, per magnetic atom, are from rougher runs with fewer k-points, on the structure relaxed from parallel spins. With the full k-points, and relaxed only where that promised a gain, the best other state lies 0.1 meV per magnetic atom lower. That is so slight that parallel spins are shown by convention. The list leaves out further states, from +4.0 up. The atoms that count as magnetic here are half of the Mo.", "Without a U, the gap in r²SCAN of a compound with moments on an open d shell can be several times too narrow."]}}